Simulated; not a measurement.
{"formula": "Ag2CuBr3", "space_group": "P3m1", "property": "relaxed structure and formation energy", "method": {"name": "r²SCAN+rVV10", "program": "dft"}, "notes": ["A learned potential took the relaxation's first steps, and DFT finished it. No distortion of lower symmetry was looked for, except any that an order of spins or orbitals brings, so the crystal may be unstable against one.", "The hull is built from a list of measured and predicted phases of these elements, in the same method. Most of those were relaxed by a learned potential and then loosely by DFT, which in a few left the potential's cell as it was.", "In our tests the cohesive energies of 22 transition metals missed by 0.4 eV per atom on average, and a compound carries its elements' errors in proportion.", "A label such as Ag1 counts that element's sites, in the structure's order.", "The formation energy is relative to fcc Ag, fcc Cu and solid Br₂.", "Our list of phases has no other structure of this formula, so none was compared.", "r²SCAN binds monovalent Cu in halides too weakly against divalent Cu and the metal, by 0.3 to 0.5 eV for each Cu atom in our tests against measurement. So it makes the real CuCl, CuBr and CuI unstable, and halides with less Cu too stable.", "r²SCAN+rVV10 puts Cu's and Ag's filled d levels too high, so such a compound's gap is typically 1 to 2 eV too narrow, and can close."], "caution": "Some of these results are doubtful; see the notes after them.", "structure": {"cell": {"a": 4.088, "c": 10.981}, "sites": [["Ag", "1a", 0, 0, 0], ["Ag", "1b", "1/3", "2/3", 0.3565], ["Cu", "1c", "2/3", "1/3", 0.6616], ["Br", "1a", 0, 0, 0.2378], ["Br", "1b", "1/3", "2/3", 0.5948], ["Br", "1c", "2/3", "1/3", 0.8814]], "relaxed_in": "r²SCAN+rVV10", "before_relaxation": {"source": "a calculated one from the Alexandria database", "space_group": "P3m1", "cell": {"a": 4.252, "c": 10.904}, "sites": [["Ag", "1a", 0, 0, 0], ["Ag", "1b", "1/3", "2/3", 0.3548], ["Cu", "1c", "2/3", "1/3", 0.6649], ["Br", "1a", 0, 0, 0.2463], ["Br", "1b", "1/3", "2/3", 0.6019], ["Br", "1c", "2/3", "1/3", 0.8913]]}}, "values": {"formation_energy_eV_per_atom": -0.329, "energy_above_hull_meV_per_atom": 79, "cohesive_energy_eV_per_atom": 2.82, "band_gap_eV": 0.66, "gap_is_direct": true, "least_direct_gap_eV": 0.66, "density_g_per_cm3": 5.42, "volume_Å3_per_atom": 26.49, "magnetic_order": "none", "dimensions_of_bonding": 3, "is_polar": true, "nearest_neighbours_Å": {"Cu–Br": 2.41, "Ag–Br": 2.61}, "neighbours": {"Ag1": "4 Br (1 at 2.61 and 3 at 2.70 Å) [AgBr₄ tetrahedron, angles 99 to 119°]", "Ag2": "4 Br (1 at 2.62 and 3 at 2.70 Å) [AgBr₄ tetrahedron, angles 99 to 119°]", "Cu": "4 Br (1 at 2.41 and 3 at 2.47 Å) [CuBr₄ tetrahedron]", "Br1": "4 Ag (1 at 2.61 and 3 at 2.70 Å)", "Br2": "3 Cu at 2.47 Å and 1 Ag at 2.62 Å", "Br3": "1 Cu at 2.41 Å and 3 Ag at 2.70 Å"}, "lowest_mixture_of_other_formulas": [{"formula": "AgBr", "space_group": "Fm-3m", "share_of_atoms": 0.667, "formation_energy_eV_per_atom": -0.436, "structure_is_from": "the Materials Project"}, {"formula": "Cu3Br4", "space_group": "P-43m", "share_of_atoms": 0.292, "formation_energy_eV_per_atom": -0.405, "structure_is_from": "OQMD"}, {"formula": "Cu", "share_of_atoms": 0.042}], "energy_above_that_mixture_meV_per_atom": 79}, "notes_on_the_results": {"notes": ["With a gap as narrow as this crystal's, r²SCAN+rVV10 can put the wrong valley lowest, as it does in Ge.", "Through its 4 Br, each Ag shares corners with 9 Ag (Ag–Br–Ag 99 to 119°) and 3 Cu. Through its 4 Br, Cu shares corners with 6 Ag and 6 Cu (Cu–Br–Cu 112°).", "No lower state came from starting with parallel or opposed spins.", "The band gap is direct, at Γ."], "on_the_method": {"known_error": "On compounds with a large volume per atom in our tests, it missed measured formation enthalpies by 0.06 eV per atom and volumes by 1.7% on average. Its competing phases and elements may have used any of our builds. Put on one zero, their energies agreed within 0.13 meV per atom in nine of ten, but about one magnetic run in fifty ended in another state."}}, "run_times": {"relaxation_and_ground_state": ["The learned potential PET-MAD, first guess at the structure, which DFT may not use (6 atoms): 11 s on 4 vCPUs (AMD EPYC).", "r²SCAN+rVV10 single point, 5 runs (6 atoms): from 7 s (72 k-points, light settings) to 16 s (72 k-points, spin-polarised) on 4 vCPUs (Intel Xeon), summing to 63 s.", "r²SCAN+rVV10 relaxation (6 atoms, 144 k-points, 6 steps): 22 s on 4 vCPUs (Intel Xeon).", "r²SCAN+rVV10 single point with band energies, 2 runs (6 atoms, 144 k-points): 8 s (bands at 4 k-points) and 23 s (bands at 122 k-points) on 4 vCPUs (Intel Xeon).", "Together these used 8.5 vCPU-minutes."]}}